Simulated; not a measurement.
{"formula": "Ti4In3Al", "space_group": "P4/mmm", "property": "electric field gradients and quadrupole couplings", "method": {"name": "r²SCAN", "program": "dft", "known_error": "In our tests on 74 crystals, none a known magnet or with a U, 83 quadrupole couplings lay typically 10% from the measured ones, but small ones can be far off, and in four salts with nearly degenerate d orbitals Fe's Mössbauer splittings were mostly 1.6 to 3 times too large."}, "notes": ["The gradients are for atoms at rest. Vzz is the tensor's principal value of largest size. A coupling is the size of eQVzz/h, for the isotope's tabulated quadrupole moment Q (Stone, IAEA, INDC(NDS)-0833, 2021). A site's number counts its element's sites in the structure's order.", "Spin–orbit coupling is left out, which can move the gradients at and beside In. In our tests it moved some heavy elements' by next to nothing, and Bi's in Bi₂Se₃ by over half.", "The gradients are those of the magnetic state, whose order, uneven filling of the orbitals or slight distortion can give a site a gradient or an asymmetry that the structure's symmetry forbids. Where it makes a site's atoms differ, the largest is given. An NQR line leaves out the hyperfine field of that order, which would split it.", "The remaining notes are on the crystal's structure and ground state.", "r²SCAN can give a metal moments that are too large, or that the real one lacks, and can choose the wrong order."], "caution": "The crystal's structure or ground state is in some doubt; see the notes after the results.", "structure": {"cell": {"a": 2.936, "c": 17.036}, "sites": [["Ti", "2g", 0, 0, 0.1289], ["Ti", "2g", 0, 0, 0.3885], ["In", "1c", 0.5, 0.5, 0], ["In", "2h", 0.5, 0.5, 0.2584], ["Al", "1d", 0.5, 0.5, 0.5]], "relaxed_in": "r²SCAN", "starting_structure": "a calculated one from the Alexandria database"}, "values": {"sites": {"Ti1": {"Vzz_1e21_V_per_m2": -2.81, "asymmetry": 0.39, "isotope": "49Ti", "quadrupole_coupling_size_MHz": 16.8, "highest_NQR_line_MHz": 3.54}, "Ti2": {"Vzz_1e21_V_per_m2": 3.15, "asymmetry": 0.04, "isotope": "49Ti", "quadrupole_coupling_size_MHz": 18.8, "highest_NQR_line_MHz": 4.03}, "In1": {"Vzz_1e21_V_per_m2": -13.5, "asymmetry": 0.1, "isotope": "115In", "quadrupole_coupling_size_MHz": 251, "highest_NQR_line_MHz": 41.8}, "In2": {"Vzz_1e21_V_per_m2": -12.7, "asymmetry": 0.1, "isotope": "115In", "quadrupole_coupling_size_MHz": 236, "highest_NQR_line_MHz": 39.3}, "Al": {"Vzz_1e21_V_per_m2": -2.49, "asymmetry": 0.04, "Vzz_axis": "along c", "isotope": "27Al", "quadrupole_coupling_size_MHz": 8.81, "highest_NQR_line_MHz": 2.64}}}, "ground_state": {"method": "r²SCAN", "program": "dft", "energy_above_hull_meV_per_atom": 5, "magnetic_order": "antiferromagnetic"}, "notes_on_the_results": {"notes": ["By Löwdin's projections, Al's p orbital along the axis of Vzz holds 0.99 electrons, and the two across it 0.78 each on average. These counts move charge from anions to cations, so they compare only between sites with like neighbours, and to about 0.03 electron. In our tests such counts followed large changes of a gradient, but not always those of about 10%.", "At Ti1, Ti2, In1 and In2, a coarser mesh of k-points may change the gradient by up to a quarter, or by 0.04 × 10²¹ V/m² where it is small.", "The remaining notes are on the crystal's structure and ground state.", "In its magnetic order, a distortion strains the crystal by up to 0.4%, which is averaged out in the structure that is given."]}, "run_times": {"this_property": ["r²SCAN single point with electric field gradients, 4 runs (16 atoms, spin-polarised): from 89 s (288 k-points) to 2.8 min (648 k-points) on 16 vCPUs (AMD EPYC), summing to 8.5 min.", "r²SCAN single point, 2 runs (16 atoms, 288 k-points, spin-polarised): 72 s to 1.9 min each on 16 vCPUs (AMD EPYC).", "Together these used 3.1 vCPU-hours."]}}